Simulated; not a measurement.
{"formula": "Rb2PbZnCl6", "space_group": "R-3", "property": "refractive index and optical absorption", "method": {"name": "r²SCAN+rVV10 by independent particles, moved to HSE06's gap, without excitons, local fields, phonons or spin–orbit coupling", "program": "dft", "known_error": "In our tests on 54 crystals with direct gaps over 1.2 eV, it missed the refractive index measured below the gap by 3% on average, while Abbe numbers were about a quarter too high, and absorption near the edge was often only half the measured."}, "notes": ["The onsets share the error of HSE06's gap. In our tests on ten halides of Tl or Pb, HSE06 without spin–orbit coupling missed the measured gap by 0.3 eV on average, either way.", "In our tests on five halides of Tl or Pb, HSE06's gap with the coupling was 0.4 to 1.0 eV narrower than the measured one.", "Coordinates of k are in the reciprocal axes of the conventional cell.", "The remaining notes are on the crystal's structure and ground state.", "Without spin–orbit coupling, the gap in r²SCAN+rVV10 of a halide of Tl or Pb is typically about 10% too narrow.", "With spin–orbit coupling a gap in r²SCAN+rVV10 is usually too narrow, so it needn't be nearer the real one than the gap without."], "caution": "Some of these results are doubtful; see the notes after them.", "structure": {"cell": {"a": 7.461, "c": 17.59}, "sites": [["Rb", "6c", 0, 0, 0.2535], ["Pb", "3a", 0, 0, 0], ["Zn", "3b", 0, 0, 0.5], ["Cl", "18f", 0.0285, 0.4553, 0.2459]], "relaxed_in": "r²SCAN+rVV10", "starting_structure": "a calculated one from the Alexandria database"}, "values": {"refractive_index_at_long_wavelengths": 1.85, "electronic_permittivity": 3.43, "refractive_index_at_589_nm": 1.9, "refractive_index_at_589_nm_by_polarisation": {"across c": 1.91, "along c": 1.88}, "birefringence_at_long_wavelengths": 0.025, "birefringence_at_589_nm": 0.028, "abbe_number": 23, "onset_of_direct_absorption_at_1_per_μm_eV": 4.51, "onset_above_band_gap_eV": 0.71, "onset_of_direct_absorption_at_10_per_μm_eV": 4.52, "direct_absorption_at_589_nm_per_μm": 0, "efficiency_of_an_ideal_solar_cell_0.5_μm_thick_by_direct_absorption_percent": 0.0}, "ground_state": {"method": "r²SCAN+rVV10", "program": "dft", "energy_above_hull_meV_per_atom": 52, "magnetic_order": "none"}, "notes_on_the_results": {"notes": ["Every transition is moved up by 0.60 eV, which makes the least direct gap 4.51 eV, as in HSE06. The band gap in HSE06 is 3.80 eV, and without phonons nothing is absorbed between the two.", "The transition across r²SCAN+rVV10's least direct gap, at a point near k = (0.41, 0.1, 0.75), is allowed: its Kane energy 2|p|²/m is 2.31 eV, as a mean over polarisations (3.1 across c and 0.77 along c).", "Up to 12 eV, the mean ε₂, smoothed by 0.1 eV, has peaks of 2.7 at 4.7 eV, 5.1 at 5.8 eV and 5.2 at 9.9 eV.", "Spin–orbit coupling, which is left out, narrows the least direct gap by 0.32 eV, and may move the onsets by as much."]}, "run_times": {"this_property": ["HSE06 single point with band energies (10 atoms, 3×3×3 k-mesh, bands at 4 k-points): 21 s on 16 vCPUs (Intel Xeon).", "r²SCAN+rVV10 single point with independent-particle optics (10 atoms, 4×4×4 k-mesh, 94 bands, k·p interpolation between the k-points): 39 s on 4 vCPUs (Intel Xeon).", "r²SCAN+rVV10 single point with independent-particle optics (10 atoms, 4×4×4 k-mesh, 1 k-point for the optics, 25 empty bands): 22 s on 4 vCPUs (Intel Xeon).", "Together these used 9.7 vCPU-minutes."]}}